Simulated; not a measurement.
{"formula": "VMnAs2", "space_group": "P-3m1", "property": "magnetic ground state among collinear orders", "method": {"name": "r²SCAN", "program": "dft", "known_error": "On metals of V to Ni other than oxides and halides in our tests, it told rightly whether a magnet has a net moment or is an antiferromagnet in 82 of 96, made strong magnets' net moments 14% too large on average, and gave moments to 13 of 22 that have no magnetic order. Its competing phases and elements may have used any of our builds. Put on one zero, their energies agreed within 0.13 meV per atom in nine of ten, but about one magnetic run in fifty ended in another state."}, "notes": ["The moments are spins alone, and a site's is that within a sphere whose radius is about 0.4 of its atom's shortest bond.", "The polarisation is averaged over about 0.1 eV.", "Moments that are too large can reverse the polarisation's sign, as they do in iron.", "In our tests r²SCAN made most magnetic metals' net moments too large, a few by over half. A weak moment can be several times too large, and even a large one may not be real."], "caution": "Some of these results are doubtful; see the notes after them.", "structure": {"cell": {"a": 3.627, "c": 5.856}, "sites": [["V", "1a", 0, 0, 0], ["Mn", "1b", 0, 0, 0.5], ["As", "2d", "1/3", "2/3", 0.2517]], "relaxed_in": "r²SCAN", "starting_structure": "a calculated one from the Alexandria database"}, "values": {"magnetic_order": "ferrimagnetic", "kind_of_order_is_decided_in_this_method": true, "net_moment_μB_per_formula_unit": 4.31, "magnetisation_T": 0.75, "site_moments_μB": {"V": [1.54, -1.51], "Mn": [3.67, 3.56], "As": [-0.11, -0.15]}, "spin_polarisation_at_fermi_level_percent": 13, "list_of_orders": [{"order": "the ground state's order (spins opposed in 1/4 of the Mn–V pairs at 2.91 Å, half of the V–V pairs at 3.63 Å and half at 6.29 Å)", "energy_meV_per_magnetic_atom": -27}, {"order": "parallel spins", "energy_meV_per_magnetic_atom": 0}, {"order": "spins opposed in none of the Mn–V pairs at 2.91 Å, 2/3 of the V–V pairs at 3.63 Å and 2/3 at 6.29 Å", "energy_meV_per_magnetic_atom": 6.1}, {"order": "spins opposed in all of the Mn–V pairs at 2.91 Å, 2/3 of the V–V pairs at 3.63 Å and 1/3 at 6.29 Å", "energy_meV_per_magnetic_atom": 40}]}, "ground_state": {"method": "r²SCAN", "program": "dft", "energy_above_hull_meV_per_atom": 22}, "notes_on_the_results": {"notes": ["By their coarse meshes of k-points, the list's energies can be several meV off.", "Another structure of this formula, one built by analogy with a form of TcMnAs₂, in space group Pnnm, lies 13 meV per atom below the crystal.", "Spins are opposed in 1/4 of the Mn–V pairs at 2.93 Å and in none of the Mn–Mn pairs at 3.63 Å.", "This is the lowest state found from 12 collinear starts. The list's distances and energies, per V or Mn atom, are from rougher runs with fewer k-points, on the structure relaxed from parallel spins. With the two compared states relaxed and with the full k-points, this state lies 28 meV per V or Mn atom below parallel spins. The list leaves out further states, from +20 up.", "In its magnetic order, a distortion shifts atoms by up to 0.01 Å, which is averaged out in the structure that is given."]}}